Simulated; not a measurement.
{"material": "AuAl₂ on H-terminated diamond(110)", "family": "contacts to diamond", "design": {"semiconductor": "diamond", "face": "(110)", "contact": "AuAl2", "termination": "H"}, "name": "AuAl₂ on H-terminated diamond(110)", "semiconductor": "diamond", "semiconductor_face": "(110)", "contact": "AuAl2", "contact_structure": "fluorite type", "contact_space_group": "Fm-3m", "spin": "none, so any magnetic order is left out", "terminating_element": "H", "segregated_element": null, "method": "Periodic cells of alternating semiconductor and contact, each with two interfaces and its own orientation of the contact, which takes the strain. The learned potential PET-MAD chose each cell's endings and arrangement. Our DFT code then relaxed all but the semiconductor's middle in r²SCAN (PAW, 480 eV). A barrier joins r²SCAN's Fermi level to the bulk's HSE06 band edges through the electrostatic potential in that middle, with spin–orbit coupling in the valence edge. It and the interface energy are means of the cell's two interfaces. The interface energy is against the bulk semiconductor and the strained contact, whose strain energy is the learned potential's, at the chemical potentials given, which are in the middle of any range that is left free, and against the pure element for any added atoms. That with no reservoir has each cell at the potentials that favour it least, of those that the two crystals allow. A relaxation has settled once its forces are under 0.12 eV/Å and the next step promises under 0.03 eV, or once they are under 0.35 eV/Å and two steps have gained under 0.03 eV.", "check_against_measurements": {"summary": "This method failed its comparison with measurements on such contacts. Against published hole barriers of 38 contacts on bare or terminated diamond, it was 0.62 eV off (root mean square), and 0.31 eV too high on average. The difference between two contacts or terminations was 0.66 eV off, which ties with the 0.67 eV of predicting none. Compounds and interface energies are unchecked. That comparison came before terminated faces were made to keep their order, and a rerun of most of those cases was no better. The calculated gap is 5.30 eV, against a measured 5.47 (as quoted by Baumann and Nemanich, Journal of Applied Physics 83, 2072, 1998). So these values are this method's, and aren't known to be a real contact's.", "properties": {}}, "notes": ["every interface is clean and at 0 K; the search lets the outer 3 to 4 Å of each crystal mix, which for a reactive metal can take up most or all of the contact, as that may be only 11 Å thick", "the search is short and can miss the lowest arrangement, and the barriers have no image lowering or band bending", "the k-mesh is shifted to leave out the zone's centre, so states at a band's very edge aren't sampled; a negative barrier means that the Fermi level lies in the band, and its size is rough", "VASP supplied the band edges' small steps from the k-mesh to the true extrema, and the spin–orbit shift", "each face has one terminating atom for each of its outer atoms, and the search favoured arrangements that keep that layer on it under the contact"], "caution": "Some of these results are doubtful; see the notes after them.", "electron_barrier_eV": 4.93, "hole_barrier_eV": 0.37, "hse06_band_gap_eV": 5.3, "interface_energy_J_per_m2": 0.44, "interface_energy_with_no_reservoir_J_per_m2": 0.6, "values_are": "means over the cells", "cells_without_a_result": 0, "barrier_standard_error_eV": 0.1, "barrier_standard_error_is": "from the 0.14 eV by which such a contact's cells usually scatter", "chemical_potentials_against_the_elements_eV": {"C": 0.0, "Au": -0.73, "Al": -0.36}, "cells": [{"contact_face": "(100)", "contact_strains_percent": [2.6, -3.3], "area_angstrom2": 53.8, "formula": "C168H24Al24Au15", "electron_barrier_eV": 4.94, "hole_barrier_eV": 0.35, "interface_energy_J_per_m2": 0.47, "rough_electron_barriers_at_the_semiconductors_upper_and_lower_faces_from_the_field_in_its_middle_eV": [4.87, 5.01], "k_mesh": [6, 2, 1], "largest_force_eV_per_angstrom": 0.206, "relaxation_settled": true, "thickest_mixed_layer_angstrom": 0.0, "contact_atoms": 39, "contact_atoms_over_3.6_angstrom_from_the_semiconductors": 34, "structure_from_the_learned_potential": {"lattice_angstrom": [[2.518, 3.561, 0.0], [-10.071, 7.121, 0.0], [3.81, -5.162, 34.897]], "species": ["Au", "Au", "Au", "Al", "Al", "Al", "Al", "Al", "Al", "Au", "Au", "Au", "H", "H", "H", "H", "H", "H", "H", "H", "H", "H", "H", "H", "C", "C", "C", "C", "C", "C", "C", "C", "C", "C", "C", "C", "C", "C", "C", "C", "C", "C", "C", "C", "C", "C", "C", "C", "C", "C", "C", "C", "C", "C", "C", "C", "C", "C", "C", "C", "C", "C", "C", "C", "C", "C", "C", "C", "C", "C", "C", "C", "C", "C", "C", "C", "C", "C", "C", "C", "C", "C", "C", "C", "C", "C", "C", "C", "C", "C", "C", "C", "C", "C", "C", "C", "C", "C", "C", "C", "C", "C", "C", "C", "C", "C", "C", "C", "C", "C", "C", "C", "C", "C", "C", "C", "C", "C", "C", "C", "C", "C", "C", "C", "C", "C", "C", "C", "C", "C", "C", "C", "C", "C", "C", "C", "C", "C", "C", "C", "C", "C", "C", "C", "C", "C", "C", "C", "C", "C", "C", "C", "C", "C", "C", "C", "C", "C", "C", "C", "C", "C", "C", "C", "C", "C", "C", "C", "C", "C", "C", "C", "C", "C", "C", "C", "C", "C", "C", "C", "C", "C", "C", "C", "C", "C", "C", "C", "C", "C", "C", "C", "H", "H", "H", "H", "H", "H", "H", "H", "H", "H", "H", "H", "Au", "Au", "Au", "Al", "Al", "Al", "Al", "Al", "Al", "Au", "Au", "Au", "Al", "Al", "Al", "Al", "Al", "Al", "Au", "Au", "Au", "Al", "Al", "Al", "Al", "Al", "Al"], "cartesian_positions_angstrom": [[0.808, 4.286, -13.137], [-2.554, 6.665, -13.13], [-5.897, 9.049, -13.117], [-0.453, 2.506, -11.735], [-3.815, 4.886, -11.727], [-7.161, 7.275, -11.713], [-0.893, 5.449, -11.567], [-4.212, 7.874, -11.548], [-7.587, 10.237, -11.553], [-5.465, 6.102, -10.295], [-2.153, 3.661, -10.315], [-8.844, 8.46, -10.296], [-2.519, 6.816, -7.81], [-1.255, 1.209, -7.813], [-1.259, 4.775, -7.81], [-3.787, 4.768, -7.82], [-2.509, 3.254, -7.808], [-6.31, 8.322, -7.817], [-8.81, 8.314, -7.814], [0.004, 3.251, -7.814], [-7.556, 10.366, -7.821], [-7.551, 6.817, -7.812], [-6.304, 4.763, -7.812], [-5.041, 6.812, -7.813], [-2.523, 6.217, -6.895], [-6.3, 8.921, -6.902], [-1.261, 5.367, -6.889], [-1.256, 1.803, -6.896], [-3.782, 5.36, -6.9], [-2.515, 2.654, -6.888], [1.258, 1.798, -6.895], [0.003, 2.656, -6.897], [-7.56, 6.217, -6.897], [-6.301, 5.363, -6.896], [-7.558, 9.776, -6.902], [-5.041, 6.213, -6.894], [-5.036, 7.129, -5.666], [-3.775, 4.455, -5.666], [1.258, 4.447, -5.67], [-5.031, 3.569, -5.665], [-1.26, 4.447, -5.663], [-8.812, 8.005, -5.668], [-6.296, 8.012, -5.671], [-0.0, 3.561, -5.662], [-0.001, 0.001, -5.667], [-7.551, 7.125, -5.666], [-2.521, 3.566, -5.66], [-3.774, 8.011, -5.665], [-1.261, 1.778, -4.406], [-3.78, 5.343, -4.404], [-7.558, 9.792, -4.404], [-5.038, 6.235, -4.405], [-7.556, 6.233, -4.405], [-2.521, 6.234, -4.406], [-2.52, 2.669, -4.4], [-6.297, 8.901, -4.405], [0.0, 2.667, -4.402], [1.259, 1.775, -4.406], [-1.263, 5.342, -4.404], [-6.296, 5.343, -4.402], [-7.553, 7.121, -3.147], [-6.294, 8.011, -3.147], [-2.518, 7.121, -3.147], [-3.777, 4.451, -3.147], [-5.036, 7.121, -3.147], [-3.777, 8.011, -3.147], [-2.518, 3.561, -3.147], [-1.259, 4.451, -3.147], [-7.553, 10.682, -3.147], [-8.812, 8.011, -3.147], [0.0, 3.561, -3.147], [-1.259, 0.89, -3.147], [-6.294, 8.902, -1.888], [-7.553, 6.231, -1.888], [-3.777, 5.341, -1.888], [-2.518, 6.231, -1.888], [-6.294, 5.341, -1.888], [-5.036, 6.231, -1.888], [-1.259, 5.341, -1.888], [-2.518, 2.67, -1.888], [-8.812, 8.902, -1.888], [-7.553, 9.792, -1.888], [-1.259, 1.78, -1.888], [0.0, 2.67, -1.888], [-7.553, 7.121, -0.629], [-6.294, 8.011, -0.629], [-2.518, 7.121, -0.629], [-3.777, 4.451, -0.629], [-5.036, 7.121, -0.629], [-3.777, 8.011, -0.629], [-2.518, 3.561, -0.629], [-1.259, 4.451, -0.629], [-7.553, 10.682, -0.629], [-8.812, 8.011, -0.629], [0.0, 3.561, -0.629], [1.259, 4.451, -0.629], [-6.294, 8.902, 0.629], [-7.553, 6.231, 0.629], [-3.777, 5.341, 0.629], [-2.518, 6.231, 0.629], [-6.294, 5.341, 0.629], [-5.036, 6.231, 0.629], [-1.259, 5.341, 0.629], [-2.518, 2.67, 0.629], [-8.812, 8.902, 0.629], [-7.553, 9.792, 0.629], [-1.259, 1.78, 0.629], [0.0, 2.67, 0.629], [-7.553, 7.121, 1.888], [-6.294, 8.011, 1.888], [-2.518, 7.121, 1.888], [-3.777, 4.451, 1.888], [-5.036, 7.121, 1.888], [-3.777, 8.011, 1.888], [-2.518, 3.561, 1.888], [-1.259, 4.451, 1.888], [-7.553, 10.682, 1.888], [-8.812, 8.011, 1.888], [0.0, 3.561, 1.888], [1.259, 4.451, 1.888], [-6.294, 8.902, 3.147], [-7.553, 6.231, 3.147], [-3.777, 5.341, 3.147], [-2.518, 6.231, 3.147], [-6.294, 5.341, 3.147], [-5.036, 6.231, 3.147], [-1.259, 5.341, 3.147], [-2.518, 2.67, 3.147], [-8.812, 8.902, 3.147], [-7.553, 9.792, 3.147], [-1.259, 1.78, 3.147], [0.0, 2.67, 3.147], [-3.772, 4.449, 4.403], [1.257, 4.45, 4.403], [-6.295, 8.011, 4.405], [-2.514, 3.56, 4.403], [0.0, 3.561, 4.403], [-0.002, 0.002, 4.402], [-7.554, 7.123, 4.403], [-8.814, 8.009, 4.403], [-1.257, 4.45, 4.402], [-3.774, 8.011, 4.403], [-5.032, 3.562, 4.404], [-5.034, 7.122, 4.405], [-6.296, 8.903, 5.665], [-2.515, 2.669, 5.66], [0.003, 2.669, 5.66], [-5.034, 6.229, 5.663], [-2.513, 6.229, 5.66], [-1.256, 1.782, 5.659], [-1.255, 5.34, 5.66], [-7.554, 9.794, 5.659], [1.262, 1.779, 5.66], [-6.296, 5.342, 5.664], [-7.555, 6.233, 5.661], [-3.773, 5.342, 5.659], [-6.291, 8.008, 6.92], [-2.515, 7.116, 6.92], [-2.518, 3.556, 6.919], [-3.776, 4.449, 6.914], [-1.259, 4.447, 6.916], [-3.773, 8.008, 6.921], [1.259, 4.449, 6.915], [-5.032, 7.118, 6.924], [0.002, 3.559, 6.918], [-7.551, 7.12, 6.922], [-7.552, 10.681, 6.92], [-8.81, 8.009, 6.916], [-2.52, 6.222, 8.179], [-3.779, 5.338, 8.176], [-2.516, 2.662, 8.176], [-7.55, 9.786, 8.177], [-1.258, 5.34, 8.175], [-6.294, 5.341, 8.18], [-7.552, 6.226, 8.18], [-6.292, 8.902, 8.178], [-1.256, 1.782, 8.173], [-5.035, 6.225, 8.182], [0.004, 2.662, 8.173], [1.263, 1.778, 8.176], [-5.035, 3.583, 9.399], [-3.772, 4.426, 9.404], [-2.514, 3.575, 9.405], [1.263, 4.429, 9.399], [-3.776, 7.99, 9.409], [-6.292, 7.991, 9.405], [-1.256, 4.43, 9.405], [-7.55, 7.141, 9.407], [0.005, 0.02, 9.404], [0.002, 3.578, 9.4], [-5.034, 7.139, 9.409], [-8.808, 7.994, 9.409], [-2.519, 2.985, 10.325], [-2.522, 6.541, 10.319], [-3.772, 5.015, 10.326], [-1.251, 1.472, 10.316], [-1.251, 5.018, 10.326], [-6.296, 5.022, 10.328], [-0.004, 2.986, 10.321], [-8.802, 8.58, 10.332], [-7.547, 6.548, 10.328], [-6.29, 8.588, 10.326], [-5.026, 6.549, 10.33], [-7.546, 10.111, 10.325], [-2.514, 6.864, 12.786], [-5.885, 9.198, 12.805], [0.866, 4.49, 12.794], [-3.769, 5.078, 14.043], [-7.139, 7.422, 14.06], [-0.398, 2.706, 14.048], [-0.833, 5.672, 14.199], [-4.191, 8.031, 14.224], [-7.55, 10.406, 14.225], [-2.087, 3.887, 15.613], [-8.809, 8.624, 15.631], [-5.448, 6.25, 15.632], [-7.551, 10.406, 17.142], [-4.189, 8.03, 17.144], [-0.829, 5.665, 17.126], [-0.418, 2.7, 17.222], [-7.132, 7.437, 17.226], [-3.765, 5.065, 17.222], [-5.872, 9.216, 18.698], [-2.503, 6.843, 18.696], [0.842, 4.479, 18.696], [-7.134, 7.438, 20.166], [-3.764, 5.064, 20.166], [-0.418, 2.699, 20.166], [-7.555, 10.406, 20.25], [-4.192, 8.026, 20.245], [-0.829, 5.666, 20.261]]}, "structure_relaxed_in_r2scan": {"lattice_angstrom": [[2.518, 3.561, 0.0], [-10.071, 7.121, 0.0], [3.812, -5.166, 34.817]], "species": ["Au", "Au", "Au", "Al", "Al", "Al", "Al", "Al", "Al", "Au", "Au", "Au", "H", "H", "H", "H", "H", "H", "H", "H", "H", "H", "H", "H", "C", "C", "C", "C", "C", "C", "C", "C", "C", "C", "C", "C", "C", "C", "C", "C", "C", "C", "C", "C", "C", "C", "C", "C", "C", "C", "C", "C", "C", "C", "C", "C", "C", "C", "C", "C", "C", "C", "C", "C", "C", "C", "C", "C", "C", "C", "C", "C", "C", "C", "C", "C", "C", "C", "C", "C", "C", "C", "C", "C", "C", "C", "C", "C", "C", "C", "C", "C", "C", "C", "C", "C", "C", "C", "C", "C", "C", "C", "C", "C", "C", "C", "C", "C", "C", "C", "C", "C", "C", "C", "C", "C", "C", "C", "C", "C", "C", "C", "C", "C", "C", "C", "C", "C", "C", "C", "C", "C", "C", "C", "C", "C", "C", "C", "C", "C", "C", "C", "C", "C", "C", "C", "C", "C", "C", "C", "C", "C", "C", "C", "C", "C", "C", "C", "C", "C", "C", "C", "C", "C", "C", "C", "C", "C", "C", "C", "C", "C", "C", "C", "C", "C", "C", "C", "C", "C", "C", "C", "C", "C", "C", "C", "C", "C", "C", "C", "C", "C", "H", "H", "H", "H", "H", "H", "H", "H", "H", "H", "H", "H", "Au", "Au", "Au", "Al", "Al", "Al", "Al", "Al", "Al", "Au", "Au", "Au", "Al", "Al", "Al", "Al", "Al", "Al", "Au", "Au", "Au", "Al", "Al", "Al", "Al", "Al", "Al"], "cartesian_positions_angstrom": [[0.806, 4.296, -13.133], [-2.545, 6.671, -13.136], [-5.904, 9.049, -13.141], [-0.452, 2.516, -11.743], [-3.803, 4.89, -11.748], [-7.165, 7.269, -11.756], [-0.87, 5.485, -11.541], [-4.222, 7.866, -11.554], [-7.587, 10.226, -11.548], [-5.482, 6.089, -10.297], [-2.128, 3.707, -10.278], [-8.845, 8.44, -10.287], [-2.513, 6.8, -7.816], [-1.249, 1.203, -7.819], [-1.252, 4.768, -7.816], [-3.781, 4.77, -7.816], [-2.512, 3.24, -7.823], [-6.298, 8.326, -7.822], [-8.808, 8.325, -7.824], [0.001, 3.244, -7.82], [-7.552, 10.363, -7.824], [-7.556, 6.807, -7.822], [-6.299, 4.762, -7.815], [-5.039, 6.809, -7.816], [-2.518, 6.211, -6.896], [-6.295, 8.919, -6.904], [-1.258, 5.361, -6.893], [-1.252, 1.796, -6.9], [-3.777, 5.36, -6.896], [-2.514, 2.647, -6.895], [1.262, 1.8, -6.896], [0.005, 2.653, -6.899], [-7.556, 6.215, -6.902], [-6.3, 5.358, -6.896], [-7.551, 9.773, -6.902], [-5.038, 6.21, -6.894], [-5.034, 7.126, -5.668], [-3.776, 4.449, -5.668], [1.262, 4.445, -5.669], [-5.034, 3.561, -5.665], [-1.259, 4.447, -5.664], [-8.812, 8.007, -5.67], [-6.294, 8.01, -5.67], [0.001, 3.562, -5.667], [0.002, -0.002, -5.67], [-7.552, 7.123, -5.67], [-2.518, 3.562, -5.667], [-3.774, 8.01, -5.665], [-1.259, 1.778, -4.407], [-3.775, 5.34, -4.406], [-7.552, 9.792, -4.405], [-5.033, 6.231, -4.406], [-7.555, 6.23, -4.406], [-2.519, 6.23, -4.403], [-2.518, 2.668, -4.405], [-6.296, 8.9, -4.406], [0.001, 2.668, -4.405], [1.262, 1.778, -4.406], [-1.261, 5.341, -4.404], [-6.293, 5.344, -4.405], [-7.553, 7.121, -3.147], [-6.294, 8.011, -3.147], [-2.518, 7.121, -3.147], [-3.777, 4.451, -3.147], [-5.036, 7.121, -3.147], [-3.777, 8.011, -3.147], [-2.518, 3.561, -3.147], [-1.259, 4.451, -3.147], [-7.553, 10.682, -3.147], [-8.812, 8.011, -3.147], [0.0, 3.561, -3.147], [-1.259, 0.89, -3.147], [-6.294, 8.902, -1.888], [-7.553, 6.231, -1.888], [-3.777, 5.341, -1.888], [-2.518, 6.231, -1.888], [-6.294, 5.341, -1.888], [-5.036, 6.231, -1.888], [-1.259, 5.341, -1.888], [-2.518, 2.67, -1.888], [-8.812, 8.902, -1.888], [-7.553, 9.792, -1.888], [-1.259, 1.78, -1.888], [0.0, 2.67, -1.888], [-7.553, 7.121, -0.629], [-6.294, 8.011, -0.629], [-2.518, 7.121, -0.629], [-3.777, 4.451, -0.629], [-5.036, 7.121, -0.629], [-3.777, 8.011, -0.629], [-2.518, 3.561, -0.629], [-1.259, 4.451, -0.629], [-7.553, 10.682, -0.629], [-8.812, 8.011, -0.629], [0.0, 3.561, -0.629], [1.259, 4.451, -0.629], [-6.294, 8.902, 0.629], [-7.553, 6.231, 0.629], [-3.777, 5.341, 0.629], [-2.518, 6.231, 0.629], [-6.294, 5.341, 0.629], [-5.036, 6.231, 0.629], [-1.259, 5.341, 0.629], [-2.518, 2.67, 0.629], [-8.812, 8.902, 0.629], [-7.553, 9.792, 0.629], [-1.259, 1.78, 0.629], [0.0, 2.67, 0.629], [-7.553, 7.121, 1.888], [-6.294, 8.011, 1.888], [-2.518, 7.121, 1.888], [-3.777, 4.451, 1.888], [-5.036, 7.121, 1.888], [-3.777, 8.011, 1.888], [-2.518, 3.561, 1.888], [-1.259, 4.451, 1.888], [-7.553, 10.682, 1.888], [-8.812, 8.011, 1.888], [0.0, 3.561, 1.888], [1.259, 4.451, 1.888], [-6.294, 8.902, 3.147], [-7.553, 6.231, 3.147], [-3.777, 5.341, 3.147], [-2.518, 6.231, 3.147], [-6.294, 5.341, 3.147], [-5.036, 6.231, 3.147], [-1.259, 5.341, 3.147], [-2.518, 2.67, 3.147], [-8.812, 8.902, 3.147], [-7.553, 9.792, 3.147], [-1.259, 1.78, 3.147], [0.0, 2.67, 3.147], [-3.777, 4.449, 4.403], [1.258, 4.45, 4.404], [-6.296, 8.012, 4.406], [-2.518, 3.562, 4.404], [0.0, 3.561, 4.405], [-0.002, 0.001, 4.404], [-7.554, 7.123, 4.405], [-8.813, 8.009, 4.404], [-1.259, 4.449, 4.405], [-3.778, 8.009, 4.405], [-5.036, 3.562, 4.405], [-5.038, 7.122, 4.407], [-6.297, 8.902, 5.664], [-2.518, 2.669, 5.661], [0.0, 2.67, 5.662], [-5.037, 6.23, 5.664], [-2.519, 6.23, 5.661], [-1.258, 1.781, 5.662], [-1.26, 5.34, 5.663], [-7.555, 9.793, 5.663], [1.258, 1.778, 5.662], [-6.298, 5.341, 5.663], [-7.558, 6.232, 5.663], [-3.778, 5.34, 5.661], [-6.296, 8.01, 6.921], [-2.52, 7.12, 6.921], [-2.522, 3.56, 6.919], [-3.781, 4.452, 6.918], [-1.262, 4.451, 6.922], [-3.78, 8.01, 6.921], [1.258, 4.45, 6.92], [-5.038, 7.12, 6.922], [-0.003, 3.559, 6.92], [-7.555, 7.12, 6.923], [-7.554, 10.681, 6.923], [-8.814, 8.011, 6.922], [-2.524, 6.225, 8.182], [-3.783, 5.342, 8.18], [-2.521, 2.667, 8.182], [-7.555, 9.787, 8.182], [-1.262, 5.343, 8.183], [-6.298, 5.341, 8.184], [-7.556, 6.227, 8.185], [-6.297, 8.904, 8.183], [-1.26, 1.782, 8.182], [-5.04, 6.227, 8.183], [-0.0, 2.665, 8.18], [1.257, 1.78, 8.183], [-5.042, 3.584, 9.406], [-3.781, 4.431, 9.409], [-2.522, 3.58, 9.41], [1.26, 4.427, 9.406], [-3.786, 7.992, 9.414], [-6.299, 7.991, 9.41], [-1.26, 4.426, 9.408], [-7.555, 7.14, 9.413], [0.003, 0.016, 9.412], [0.0, 3.578, 9.407], [-5.042, 7.139, 9.413], [-8.812, 7.994, 9.416], [-2.525, 2.991, 10.331], [-2.526, 6.548, 10.332], [-3.786, 5.024, 10.328], [-1.255, 1.463, 10.329], [-1.255, 5.019, 10.326], [-6.307, 5.024, 10.333], [-0.002, 2.982, 10.324], [-8.811, 8.585, 10.336], [-7.555, 6.549, 10.336], [-6.301, 8.585, 10.334], [-5.039, 6.549, 10.333], [-7.546, 10.104, 10.33], [-2.512, 6.836, 12.804], [-5.869, 9.221, 12.791], [0.851, 4.488, 12.81], [-3.773, 5.061, 14.064], [-7.128, 7.44, 14.055], [-0.406, 2.704, 14.068], [-0.832, 5.664, 14.272], [-4.192, 8.033, 14.259], [-7.543, 10.408, 14.262], [-2.09, 3.883, 15.66], [-8.802, 8.627, 15.653], [-5.452, 6.253, 15.65], [-7.545, 10.408, 17.129], [-4.192, 8.033, 17.126], [-0.832, 5.663, 17.135], [-0.411, 2.692, 17.224], [-7.127, 7.44, 17.224], [-3.774, 5.069, 17.223], [-5.868, 9.22, 18.669], [-2.515, 6.849, 18.669], [0.848, 4.472, 18.669], [-7.127, 7.439, 20.114], [-3.774, 5.068, 20.115], [-0.412, 2.692, 20.115], [-7.546, 10.406, 20.209], [-4.194, 8.032, 20.211], [-0.833, 5.662, 20.203]]}}, {"contact_face": "(110)", "contact_strains_percent": [2.6, 2.6], "area_angstrom2": 26.9, "formula": "C90H12Al14Au7", "electron_barrier_eV": 4.91, "hole_barrier_eV": 0.39, "interface_energy_J_per_m2": 0.41, "rough_electron_barriers_at_the_semiconductors_upper_and_lower_faces_from_the_field_in_its_middle_eV": [4.86, 4.96], "k_mesh": [6, 4, 1], "largest_force_eV_per_angstrom": 0.195, "relaxation_settled": true, "thickest_mixed_layer_angstrom": 0.0, "contact_atoms": 21, "contact_atoms_over_3.6_angstrom_from_the_semiconductors": 21, "structure_from_the_learned_potential": {"lattice_angstrom": [[2.518, 3.561, 0.0], [-5.035, 3.561, 0.0], [-0.41, 0.157, 37.887]], "species": ["Al", "Al", "Au", "Au", "Al", "Al", "H", "H", "H", "H", "H", "H", "C", "C", "C", "C", "C", "C", "C", "C", "C", "C", "C", "C", "C", "C", "C", "C", "C", "C", "C", "C", "C", "C", "C", "C", "C", "C", "C", "C", "C", "C", "C", "C", "C", "C", "C", "C", "C", "C", "C", "C", "C", "C", "C", "C", "C", "C", "C", "C", "C", "C", "C", "C", "C", "C", "C", "C", "C", "C", "C", "C", "C", "C", "C", "C", "C", "C", "C", "C", "C", "C", "C", "C", "C", "C", "C", "C", "C", "C", "C", "C", "C", "C", "C", "C", "C", "C", "C", "C", "C", "C", "H", "H", "H", "H", "H", "H", "Al", "Al", "Au", "Au", "Al", "Al", "Al", "Al", "Au", "Al", "Al", "Au", "Al", "Al", "Au"], "cartesian_positions_angstrom": [[-0.434, 1.462, -14.162], [-3.045, 3.306, -14.162], [-2.998, 5.945, -14.14], [-1.742, 2.385, -12.123], [-1.658, 4.994, -12.161], [0.686, 3.34, -12.172], [-2.52, 2.982, -9.07], [-0.006, 2.989, -9.072], [-1.259, 5.025, -9.071], [-3.773, 5.029, -9.07], [-2.519, 6.548, -9.07], [-1.261, 1.465, -9.066], [0.0, 3.577, -8.15], [-1.259, 4.432, -8.152], [-2.519, 3.578, -8.154], [-3.778, 4.432, -8.153], [1.258, 4.432, -8.148], [-0.002, 0.019, -8.15], [-2.517, 2.666, -6.924], [-0.002, 2.665, -6.921], [-1.26, 5.347, -6.924], [-1.26, 1.784, -6.92], [1.257, 1.783, -6.922], [-2.52, 6.227, -6.923], [-2.518, 3.558, -5.663], [-0.001, 3.556, -5.662], [1.255, 4.452, -5.661], [-3.777, 4.452, -5.66], [-1.259, 4.452, -5.665], [2.516, 3.56, -5.664], [-2.517, 2.669, -4.404], [-1.259, 1.78, -4.403], [1.258, 1.781, -4.402], [-1.259, 5.342, -4.406], [-0.002, 2.668, -4.403], [-2.519, 6.23, -4.405], [-2.518, 3.561, -3.147], [-1.259, 4.451, -3.147], [-2.518, 7.121, -3.147], [-3.777, 4.451, -3.147], [0.0, 3.561, -3.147], [-1.259, 0.89, -3.147], [-1.259, 5.341, -1.888], [-2.518, 2.67, -1.888], [-3.777, 5.341, -1.888], [-2.518, 6.231, -1.888], [-1.259, 1.78, -1.888], [0.0, 2.67, -1.888], [-2.518, 3.561, -0.629], [-1.259, 4.451, -0.629], [-2.518, 7.121, -0.629], [-3.777, 4.451, -0.629], [0.0, 3.561, -0.629], [1.259, 4.451, -0.629], [-1.259, 5.341, 0.629], [-2.518, 2.67, 0.629], [-3.777, 5.341, 0.629], [-2.518, 6.231, 0.629], [-1.259, 1.78, 0.629], [0.0, 2.67, 0.629], [-2.518, 3.561, 1.888], [-1.259, 4.451, 1.888], [-2.518, 7.121, 1.888], [-3.777, 4.451, 1.888], [0.0, 3.561, 1.888], [1.259, 4.451, 1.888], [-1.259, 5.341, 3.147], [-2.518, 2.67, 3.147], [-3.777, 5.341, 3.147], [-2.518, 6.231, 3.147], [-1.259, 1.78, 3.147], [0.0, 2.67, 3.147], [-0.0, 3.56, 4.405], [-1.26, 4.453, 4.404], [-0.001, -0.001, 4.402], [-2.52, 3.561, 4.406], [1.259, 4.453, 4.408], [-3.778, 4.453, 4.404], [-1.262, 1.781, 5.663], [-1.26, 5.343, 5.663], [-2.518, 2.671, 5.662], [-0.002, 2.67, 5.663], [-3.778, 5.342, 5.663], [-2.52, 6.232, 5.662], [-1.262, 4.452, 6.919], [-5.038, 3.562, 6.919], [-2.519, 3.56, 6.92], [-1.261, 0.891, 6.918], [-3.778, 4.45, 6.919], [-0.002, 3.561, 6.92], [-2.522, 2.669, 8.179], [-3.777, 5.344, 8.178], [-1.261, 5.345, 8.177], [-2.519, 6.23, 8.177], [-1.264, 1.783, 8.177], [-0.003, 2.668, 8.179], [-1.262, 4.436, 9.407], [-0.003, 3.581, 9.403], [-3.778, 4.434, 9.407], [-2.52, 3.581, 9.408], [-0.003, 0.021, 9.405], [1.256, 4.433, 9.406], [-1.254, 5.028, 10.327], [-0.007, 2.988, 10.322], [-2.523, 6.545, 10.321], [-3.772, 5.029, 10.324], [-2.517, 2.987, 10.326], [-1.266, 1.462, 10.327], [0.283, 3.488, 13.463], [-2.061, 5.144, 13.464], [-2.146, 2.534, 13.416], [1.628, 2.536, 15.436], [-3.453, 3.457, 15.452], [-0.845, 1.614, 15.453], [-2.109, 5.179, 17.527], [0.329, 3.455, 17.528], [-2.149, 2.536, 17.497], [-0.86, 1.626, 19.59], [-3.44, 3.451, 19.59], [1.627, 2.537, 19.591], [-2.108, 5.181, 21.652], [0.328, 3.457, 21.65], [-2.149, 2.538, 21.687]]}, "structure_relaxed_in_r2scan": {"lattice_angstrom": [[2.518, 3.561, 0.0], [-5.035, 3.561, 0.0], [-0.407, 0.155, 37.689]], "species": ["Al", "Al", "Au", "Au", "Al", "Al", "H", "H", "H", "H", "H", "H", "C", "C", "C", "C", "C", "C", "C", "C", "C", "C", "C", "C", "C", "C", "C", "C", "C", "C", "C", "C", "C", "C", "C", "C", "C", "C", "C", "C", "C", "C", "C", "C", "C", "C", "C", "C", "C", "C", "C", "C", "C", "C", "C", "C", "C", "C", "C", "C", "C", "C", "C", "C", "C", "C", "C", "C", "C", "C", "C", "C", "C", "C", "C", "C", "C", "C", "C", "C", "C", "C", "C", "C", "C", "C", "C", "C", "C", "C", "C", "C", "C", "C", "C", "C", "C", "C", "C", "C", "C", "C", "H", "H", "H", "H", "H", "H", "Al", "Al", "Au", "Au", "Al", "Al", "Al", "Al", "Au", "Al", "Al", "Au", "Al", "Al", "Au"], "cartesian_positions_angstrom": [[-0.396, 1.43, -14.095], [-3.089, 3.334, -14.096], [-3.0, 5.942, -14.039], [-1.743, 2.381, -12.118], [-1.642, 4.98, -12.13], [0.674, 3.342, -12.13], [-2.512, 2.986, -9.079], [-0.007, 2.985, -9.083], [-1.253, 5.024, -9.081], [-3.768, 5.018, -9.082], [-2.515, 6.551, -9.077], [-1.262, 1.465, -9.076], [0.002, 3.579, -8.165], [-1.258, 4.433, -8.161], [-2.514, 3.577, -8.161], [-3.771, 4.431, -8.16], [1.261, 4.432, -8.159], [0.003, 0.02, -8.157], [-2.516, 2.666, -6.928], [0.002, 2.667, -6.931], [-1.257, 5.344, -6.93], [-1.257, 1.783, -6.927], [1.261, 1.782, -6.928], [-2.515, 6.227, -6.928], [-2.514, 3.558, -5.665], [0.001, 3.561, -5.669], [1.26, 4.451, -5.664], [-3.774, 4.449, -5.664], [-1.257, 4.453, -5.667], [2.518, 3.56, -5.666], [-2.516, 2.67, -4.405], [-1.257, 1.782, -4.406], [1.26, 1.781, -4.406], [-1.257, 5.342, -4.407], [0.002, 2.673, -4.409], [-2.516, 6.231, -4.406], [-2.518, 3.561, -3.147], [-1.259, 4.451, -3.147], [-2.518, 7.121, -3.147], [-3.777, 4.451, -3.147], [0.0, 3.561, -3.147], [-1.259, 0.89, -3.147], [-1.259, 5.341, -1.888], [-2.518, 2.67, -1.888], [-3.777, 5.341, -1.888], [-2.518, 6.231, -1.888], [-1.259, 1.78, -1.888], [0.0, 2.67, -1.888], [-2.518, 3.561, -0.629], [-1.259, 4.451, -0.629], [-2.518, 7.121, -0.629], [-3.777, 4.451, -0.629], [0.0, 3.561, -0.629], [1.259, 4.451, -0.629], [-1.259, 5.341, 0.629], [-2.518, 2.67, 0.629], [-3.777, 5.341, 0.629], [-2.518, 6.231, 0.629], [-1.259, 1.78, 0.629], [0.0, 2.67, 0.629], [-2.518, 3.561, 1.888], [-1.259, 4.451, 1.888], [-2.518, 7.121, 1.888], [-3.777, 4.451, 1.888], [0.0, 3.561, 1.888], [1.259, 4.451, 1.888], [-1.259, 5.341, 3.147], [-2.518, 2.67, 3.147], [-3.777, 5.341, 3.147], [-2.518, 6.231, 3.147], [-1.259, 1.78, 3.147], [0.0, 2.67, 3.147], [0.001, 3.56, 4.405], [-1.257, 4.452, 4.404], [-0.001, -0.002, 4.405], [-2.517, 3.562, 4.408], [1.259, 4.452, 4.41], [-3.778, 4.451, 4.404], [-1.258, 1.781, 5.668], [-1.257, 5.34, 5.666], [-2.516, 2.669, 5.666], [-0.0, 2.672, 5.666], [-3.776, 5.342, 5.664], [-2.517, 6.231, 5.666], [-1.263, 4.452, 6.927], [-5.035, 3.561, 6.926], [-2.52, 3.56, 6.925], [-1.26, 0.89, 6.925], [-3.777, 4.454, 6.928], [-0.003, 3.563, 6.925], [-2.519, 2.668, 8.188], [-3.779, 5.344, 8.194], [-1.259, 5.345, 8.188], [-2.519, 6.229, 8.189], [-1.261, 1.784, 8.185], [-0.003, 2.67, 8.188], [-1.262, 4.428, 9.416], [0.002, 3.583, 9.418], [-3.779, 4.433, 9.425], [-2.523, 3.577, 9.42], [-0.002, 0.018, 9.421], [1.26, 4.435, 9.418], [-1.254, 5.022, 10.332], [-0.0, 2.987, 10.334], [-2.52, 6.544, 10.338], [-3.774, 5.027, 10.342], [-2.522, 2.99, 10.341], [-1.258, 1.466, 10.336], [0.27, 3.495, 13.545], [-2.052, 5.137, 13.544], [-2.151, 2.536, 13.531], [1.627, 2.536, 15.458], [-3.496, 3.488, 15.513], [-0.805, 1.585, 15.511], [-2.075, 5.155, 17.536], [0.294, 3.479, 17.536], [-2.149, 2.536, 17.519], [-0.83, 1.604, 19.553], [-3.467, 3.469, 19.553], [1.627, 2.537, 19.552], [-2.076, 5.156, 21.571], [0.296, 3.479, 21.571], [-2.148, 2.537, 21.588]]}}], "notes_on_the_results": {"notes": ["at hole barriers under 0.59 eV the Fermi level is inside r²SCAN's own valence band, whose holes may hold the barrier up", "the search could add or remove atoms at the chemical potentials given, as if from a reservoir, and the interface energy includes what that gained; had the two crystals been their only source, with pure elements left over, the same cells would give 0.60 J/m², or less if those elements reacted in turn"]}, "run_times": ["structure search with the learned potential PET-MAD, 2 runs (123 to 231 atoms): 1,079 to 1,090 s each on 16 vCPUs (AMD EPYC, Intel Xeon).", "r²SCAN relaxation in our DFT code, 2 runs (123 to 231 atoms): 136 to 469 s each on 16 vCPUs (AMD EPYC).", "r²SCAN single point in our DFT code, 2 runs (123 to 231 atoms): 126 to 248 s each on 16 vCPUs (AMD EPYC)."]}